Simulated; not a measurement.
{"formula": "ZrCl", "space_group": "P-3m1", "property": "magnetic moments under pressure", "method": {"name": "r²SCAN+rVV10, from cells of slightly less and more volume with the shape and atoms relaxed, at 0 K", "program": "dft", "known_error": "In our tests of r²SCAN on three strongly magnetic metals, the net moment's fall with pressure was within 12% of the measured one in two of them, but three times too small in YFe₂, and in 29 crystals whose d ln m/d ln V was 1 or more, another meta-GGA found no magnetic order in half, and typically differed by a factor of two in the rest."}, "notes": ["Its molecules, chains or layers are only weakly bound to one another, so the modulus, and any slope per GPa, is rough.", "The remaining notes are on the crystal's structure and ground state.", "Without a U, r²SCAN+rVV10 can turn an insulating oxide or halide with moments into a metal.", "r²SCAN+rVV10 can give a metal moments that are too large, or that the real one lacks, and can choose the wrong order."], "caution": "The crystal's structure or ground state is in some doubt; see the notes after the results.", "structure": {"cell": {"a": 3.334, "c": 9.194}, "sites": [["Zr", "2d", "1/3", "2/3", 0.1363], ["Cl", "2d", "1/3", "2/3", 0.6683]], "relaxed_in": "r²SCAN+rVV10", "starting_structure": "a calculated one from the Materials Project"}, "values": {"log_moment_slope_with_log_volume": 0.2, "hydrostatic_bulk_modulus_GPa": 39.9}, "ground_state": {"method": "r²SCAN+rVV10", "program": "dft", "energy_above_hull_meV_per_atom": 74, "magnetic_order": "ferromagnetic", "kind_of_order_is_decided_in_this_method": false}, "notes_on_the_results": {"notes": ["With 2% less and more volume (steps of 0.02 in ln V), and the shape and atoms relaxed, in the same magnetic order, the pressure changes by +0.90 and −0.69 GPa, which is a bulk modulus of 39.9 GPa. Each 1% of volume changes a by 0.17% and c by 0.65%.", "The integral of the spin density's size, which is 0.08 μB per atom, changes by −0.52% when squeezed and by +0.30% when stretched, so d ln m/d ln V is 0.20. The net moment doesn't change.", "The remaining notes are on the crystal's structure and ground state.", "The crystal lies 74 meV per atom above another structure of this formula, one from the Materials Project in space group R-3m.", "The magnetic order is undecided, since the lowest states are too close to rank with confidence."]}, "run_times": {"this_property": ["r²SCAN+rVV10 relaxation in a fixed cell, 7 runs (4 atoms, 3,087 k-points, spin-polarised): from 14 s (1 step) to 32 s (4 steps) on 16 vCPUs (AMD EPYC), summing to 2.3 min."]}}